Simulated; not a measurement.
{"fragment": "SiH2Cl", "formula": "SiH2Cl", "covered_by": "PF3*, 5 in the cell, or 4.3 a nm²", "face": "CoSi(100)", "about": "Part of a network of reactions for the thermal atomic layer deposition of CoSi on itself. The slab was cut from the crystal at rev-vdW-DF2's lattice (a = 4.419 Å), and is 7.5 Å thick, with its lowest 50% of atoms held and Co and Si outermost. In rev-vdW-DF2 it had the lowest surface energy, by only 1 to 3%, of 29 endings of 6 low-index faces that aren't polar, each in its smallest cell, at chemical potentials midway between those of the film's equilibria with its two neighbouring solids. In rev-vdW-DF2's tests of this slab with Cl, CO and an adatom, a finer k-mesh than the energies' moved an energy of adsorption by up to 0.008 eV (0.5%), a wider cell (where the site was the same) by 0.005 eV (0.3%), and more held layers by 0.01 eV (0.7%), where the percentages are of those energies' mean size. The clean slab has no moment in rev-vdW-DF2, but r²SCAN+rVV10 has a magnetic state that is 20 meV an atom lower, which isn't used.", "method": "Plane-wave PAW DFT in our DFT code. rev-vdW-DF2 made the structures and vibrations, from starts that learned potentials proposed, and r²SCAN+rVV10, optB88-vdW and RPBE are single points on those structures. optB88-vdW is close kin to rev-vdW-DF2, so their agreement shows little. RPBE has no dispersion, so it binds large fragments too weakly, to the slab and to each other. A star marks what is adsorbed. Energies are electronic, with no zero-point energy unless they say so. PET-MAD ran with D3 dispersion. The slab is Co48Si48, with its lowest 48 atoms held, in a cell of 1.17 nm² by 25 Å, with a dipole correction. Its k-mesh is 2×2 shifted for structures and 3×3 for energies, which are extrapolated from a Gaussian smearing of 0.2 eV. Each energy had a search for lower electronic states. rev-vdW-DF2's also tested for a magnet, and the other methods have spin only where it found one. In a bond or a structure the slab's atoms are marked (s) and the layer's (l), and z is from the slab's highest atom under the layer alone. Atoms count as bonded within 1.22 times the sum of their covalent radii plus 0.1 Å, and hollows of different stacking aren't told apart. Wavenumbers are with the slab held still, so by the reduced mass the stretch of a bond to one of its atoms is too low, by up to about half where that atom is much the lighter. The layer is held still too, so the stretch of a heavy atom's bond to one of its light atoms can be several times too low. The layer's copies are spectators, and whatever the equation names is added to them. Every structure has that same count, which stay whole on the slab but are arranged anew, and its energy is taken against the layer alone, as its own search arranged it, which needn't be the lowest way. What is added can squeeze the spectators into the rest of a small cell, which can cost more than on a wide face at this coverage. Only a metal atom that is added, bare or in a complex, may bond to spectators, and not if one of its ligands is their like. Any other bond to one counts as another species, and so as another step. Whether such a layer would form, or last at a process's temperature, isn't tested here.", "the_layer_alone_in_rev-vdW-DF2": {"copies_by_their_bonds": {"P to 1 Co": 5}}, "known_errors": ["Against 9 binding energies of H, O and small molecules on Ru, Rh and Ir, derived from measurements, the mean absolute error was 0.33 eV (29% of the mean size) in rev-vdW-DF2, 0.49 (43%) in r²SCAN+rVV10, 0.33 (29%) in optB88-vdW and 0.29 (25%) in RPBE. In rev-vdW-DF2, all of them were too strong. RPBE's error is mostly that of NH₃ and two alkanes, which it binds too weakly or not at all. In rev-vdW-DF2, 7 differences between them of over 0.2 eV (0.61 on average) were 25% off, and 100% had the right sign. So rev-vdW-DF2 missed our pass mark (0.2 eV and 25%, with differences under 50% off and 85% right in sign). Trends between faces are barely tested. No measured case had a halogen, a precursor or a large ligand, or was on Mo or a compound.", "That check is of clean faces. Among spectators only two values were checked, water's binding among O on Ru and CO's barrier to burning among O on Rh (with 0.44 of a layer, against the measured 0.5), and the mean absolute error was 0.18 eV (20% of the mean size) in rev-vdW-DF2, 0.33 (37%) in r²SCAN+rVV10, 0.18 (21%) in optB88-vdW and 0.27 (30%) in RPBE. These are too few for a pass.", "A lower arrangement may exist. A fragment that is no step's reactant has seldom had such a start.", "Of 161 random states and tops on covered faces, a search twice as long from another seed found one lower by over 0.1 eV for 29 (18%), by 1.12 eV at most, and only a higher one for 25. It found one for 1 of the 2 that had none.", "In 14 random cases with no spin in the narrower cells, VASP's r²SCAN+rVV10 gave the saddles' heights over their two ends within 0.008 eV of this program's on average (1.0% of their mean size), and 0.04 eV at worst."], "search": "The learned potential PET-MAD relaxed 68 starts, and then 32 changes to the lowest. Some were set aside, as a spectator rose out of contact with the slab (10 starts); it broke up (1 start); a spectator broke up (1 start). Another learned potential relaxed the lowest again. DFT relaxed 5 of the proposed structures.", "reaction": "SiH4(g) + HCl(g) → SiH2Cl* + 1.5 H2(g)", "its_energy_eV": {"covered": {"rev-vdW-DF2": -1.64, "r²SCAN+rVV10": -1.83, "optB88-vdW": -1.73, "RPBE": -0.51, "range": "1.32 eV, 92% of their mean size (0.19 eV without RPBE)", "signs": "agree"}, "clean": {"rev-vdW-DF2": -2.28, "r²SCAN+rVV10": -2.54, "optB88-vdW": -2.12, "RPBE": -1.39}}, "rise_from_the_clean_face_eV": {"rev-vdW-DF2": 0.64, "r²SCAN+rVV10": 0.71, "optB88-vdW": 0.39, "RPBE": 0.87, "range": "0.48 eV, 74% of their mean size (0.32 eV without RPBE)", "signs": "agree"}, "in_rev-vdW-DF2": {"bonded": "Si to 1 Co", "bonded_on_the_clean_face": "Si to 2 Co and 2 Si; H to 1 Co; Cl to 1 Co", "bonds_to_the_slab_Å": {"Si1–Co(s)": [2.27]}, "own_bonds_Å": {"Si1–H2": 1.49, "Si1–H3": 1.5, "Si1–Cl4": 2.1}, "bader_charge_e": 0.09, "bader_charges_e": {"Si1": 2.06, "H2": -0.62, "H3": -0.63, "Cl4": -0.72}, "work_function_eV": {"the_layer_alone": 5.52, "with_it": 5.72}, "wavenumbers_cm-1": "60 102 110 164 271 461 485 695 800 918 2093 2167", "to_the_nearest_spectators_Å": ["H3–F(l) 2.91", "H2–P(l) 2.99", "Cl4–F(l) 3.06"], "structure_Å": "Si1 0.00 0.00 2.15; H2 0.85 1.14 2.59; H3 -1.37 0.29 2.68; Cl4 0.63 -1.60 3.35; Co(s) 0.15 -0.32 -0.09; F(l) -4.25 -0.15 2.54; P(l) 3.34 2.73 2.08; F(l) 3.58 -1.63 2.54"}, "run_times": ["a search for a fragment's layers with the learned potential PET-MAD (132 atoms): 3,594 s on 16 vCPUs (AMD EPYC).", "anneals by molecular dynamics, and relaxations with a learned potential, and not DFT (116 atoms): 90 s on one shared H100.", "relaxations with a learned potential, and not DFT, 2 runs (116 to 120 atoms): 1 to 2 s each on one shared H100.", "rev-vdW-DF2 relaxation of a slab in our DFT code, 9 runs (116 to 120 atoms): 78 to 266 s each on 16 vCPUs (AMD EPYC, Intel Xeon).", "rev-vdW-DF2 single point on a slab in our DFT code, with a search for lower electronic states, 3 runs (116 to 120 atoms): 25 to 815 s each on 16 vCPUs (AMD EPYC).", "a search for a fragment's poses with the learned potential PET-MAD (100 atoms): 215 s on 16 vCPUs (AMD EPYC).", "a search for a fragment's poses among spectators with the learned potential PET-MAD (120 atoms): 419 s on 16 vCPUs (Intel Xeon).", "r²SCAN+rVV10 single point on a slab in our DFT code, with a search for lower electronic states, 2 runs (116 to 120 atoms): 209 to 342 s each on 16 vCPUs (AMD EPYC, Intel Xeon).", "optB88-vdW single point on a slab in our DFT code, with a search for lower electronic states, 2 runs (116 to 120 atoms): 99 to 149 s each on 16 vCPUs (AMD EPYC, Intel Xeon).", "RPBE single point on a slab in our DFT code, with a search for lower electronic states, 2 runs (116 to 120 atoms): 47 to 59 s each on 16 vCPUs (AMD EPYC).", "rev-vdW-DF2 force constants of an adsorbate by finite differences in our DFT code (120 atoms): 341 s on 16 vCPUs (AMD EPYC)."]}